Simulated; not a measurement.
{"material": "amorphous Ta₂O₅", "defect": "Si in place of Ta", "method": "These results are calculated by density functional theory, in the hybrid HSE06 unless a key names another functional. The film is modelled by 6 periodic cells, with no surface, which were chosen from 8 for a low energy and a wide gap. First the learned potential PET-MAD-S 1.6 quenched them from the melt at about 70 K/ps, with springs to keep hot anions from pairing. r²SCAN then aged each by keeping whichever of over 100 local disturbances lowered it, and r²SCAN+rVV10 relaxed it to zero stress. Plain r²SCAN then relaxed its atoms once more. Each site is a random Ta atom of a cell. The film only relaxes about the defect, and isn't melted or annealed with it, so an impurity that was there during growth may be bonded otherwise. Our plane-wave PAW DFT code relaxed each charge at fixed volume and spin, first in r²SCAN (500 eV) from distorted starts and from the neighbouring charges' structures, and then in HSE06 (450 eV) from the best of those, at Γ. Spin–orbit coupling and zero-point motion are left out. Charged cells have Kumagai and Oba's correction, and vertical levels that of Gake et al., both in our own code, with the film's dielectric constants from perturbation theory in r²SCAN, at Γ in one to three of its cells.", "known_error": "In our tests, mostly on vacancies, H and main-group guests in oxides and nitrides, a site's thermodynamic level in HSE06 moved by 0.05 eV in VASP at the same structures (root mean square), by 0.2 in a cell four times as large, and by 0.2 with 60% more starts, which moved a mean of six sites by 0.1. Most hardly moved, and a few by 1 eV or more. Those starts moved HSE06's vertical levels by 0.4 eV, and formation energies in both HSE06 and r²SCAN by 0.2, apart from two sites in Si₃N₄. Where we compared them, HSE06's gaps of such cells lay from about 1.5 eV under measured ones (SiO₂ and AlN) to about 1 over (Nb₂O₅), so whether a level near an edge is in a real film's gap isn't settled.", "check_against_measurements": "In HSE06, eleven vertical levels in amorphous oxides were 0.9 eV from measured absorption, photoemission and detrapping energies (root mean square), which misses our bar of 0.6, though an absorption also has the attraction that these leave out. The error in a change was 1.2 eV, against 2.1 for predicting none. HSE06's thermodynamic levels in two silicate glasses failed against redox potentials in melts: under 80% of pairs were in order, and changes were worse than predicting none. A melt compensates each charge and these cells don't, and the errors follow the defect's charge, by about 1 eV for each unit.", "definitions": "A level is the Fermi level at which two relaxed charges are equal in energy, whatever barrier lies between them. A vertical level keeps the atoms of its first charge, and has no attraction between electron and hole. Each method's edges are its own highest filled and lowest empty levels of the same cell with nothing added. They can be tail states, and they and the film's own traps can lie on the miscoordinated atoms that a fast quench leaves. U is the level at which a charge gains an electron less that at which it loses one. It is given only at sites where every carrier is on or beside the defect, and the spin on the Si changes in both steps with no bond between anions made or broken, so its mean needn't be the difference of the mean levels. A carrier counts as spread if under about half of it lies in a sphere of 15 atoms' volume. So small a cell can't hold a shallow, hydrogen-like state. A state with no unpaired electron is spin-restricted. Each method has its own state of each charge, which is the lowest that it found, except that one with a spread carrier has to be 0.7 eV lower to count, and one with a carrier trapped elsewhere 0.5 eV. Charges that weren't tried can be lower, as the film itself can trap further carriers. A bond is any contact within 0.45 Å of the covalent radii's sum that no third atom bridges at over 80°. Formation energies have the Fermi level at the method's own valence edge, and exchange atoms with Si and bcc Ta. They leave out what the glass itself gained, where undoing the defect shows a gain. If the Si held all the change, its formal valence would be the charge plus 5.", "charges_tried": ["0", "−1", "−2", "−3"], "sites": 6, "levels": [{"charges": "0/−1", "above_valence_edge_in_hse06_ev": {"mean": 1.2, "standard_deviation": 0.32, "sites": 6}, "below_conduction_edge_in_hse06_ev": {"mean": 3.68, "standard_deviation": 0.35, "sites": 6}, "above_valence_edge_by_site_in_hse06_ev": [1.1, 0.74, 1.43, 1.08, 1.19, 1.68], "above_valence_edge_where_all_carriers_are_on_or_beside_the_defect_in_hse06_ev": {"mean": 1.12, "standard_deviation": 0.35, "sites": 3}, "above_valence_edge_in_r2scan_ev": {"mean": 0.52, "standard_deviation": 0.31, "sites": 6}, "notes_on_hse06": ["At 3 of the 6 sites a carrier lies mainly on the film's atoms beyond the defect's first neighbours at charge 0, in a trap that the film has anyway or that the defect made.", "At 3 of the 6 sites the spin changes on the atoms beside the Si, and hardly on the Si itself."]}, {"charges": "−1/−2", "above_valence_edge_in_hse06_ev": {"mean": 4.67, "standard_deviation": 0.2, "sites": 6}, "below_conduction_edge_in_hse06_ev": {"mean": 0.22, "standard_deviation": 0.17, "sites": 6}, "above_valence_edge_by_site_in_hse06_ev": [4.56, 4.37, 4.8, 4.94, 4.61, 4.73], "above_valence_edge_in_r2scan_ev": {"mean": 3.81, "standard_deviation": 0.16, "sites": 6}, "notes_on_hse06": ["At all 6 sites a carrier lies mainly on the film's atoms beyond the defect's first neighbours at charge −2, in a trap that the film has anyway or that the defect made.", "At 1 of the 6 sites it lies above the conduction edge, so charge −2 is at best metastable."]}, {"charges": "−2/−3", "above_valence_edge_in_hse06_ev": {"mean": 4.75, "standard_deviation": 0.35, "sites": 6}, "below_conduction_edge_in_hse06_ev": {"mean": 0.13, "standard_deviation": 0.29, "sites": 6}, "above_valence_edge_by_site_in_hse06_ev": [4.44, 4.35, 4.61, 5.24, 4.79, 5.06], "above_valence_edge_in_r2scan_ev": {"mean": 4.0, "standard_deviation": 0.34, "sites": 6}, "notes_on_hse06": ["At 3 of the 6 sites a carrier lies mainly on the film's atoms beyond the defect's first neighbours at charge −2 and −3, in a trap that the film has anyway or that the defect made.", "At 3 of the 6 sites a carrier lies mainly on the film's atoms beyond the defect's first neighbours at charge −2, in a trap that the film has anyway or that the defect made.", "At 2 of the 6 sites it lies above the conduction edge, so charge −3 is at best metastable."]}, {"charges": "−1/−3", "above_valence_edge_in_hse06_ev": {"mean": 4.71, "standard_deviation": 0.26, "sites": 6}, "below_conduction_edge_in_hse06_ev": {"mean": 0.18, "standard_deviation": 0.21, "sites": 6}, "above_valence_edge_by_site_in_hse06_ev": [4.5, 4.36, 4.71, 5.09, 4.7, 4.89], "above_valence_edge_where_all_carriers_are_on_or_beside_the_defect_in_hse06_ev": {"mean": 4.9, "standard_deviation": 0.2, "sites": 3}, "above_valence_edge_in_r2scan_ev": {"mean": 3.91, "standard_deviation": 0.25, "sites": 6}, "notes_on_hse06": ["At 3 of the 6 sites a carrier lies mainly on the film's atoms beyond the defect's first neighbours at charge −3, in a trap that the film has anyway or that the defect made.", "At 2 of the 6 sites it lies above the conduction edge, so charge −3 is at best metastable."]}], "vertical_levels": [{"from_charge": "0", "to_charge": "−1", "above_valence_edge_in_hse06_ev": {"mean": 3.04, "standard_deviation": 0.27, "sites": 3}, "below_conduction_edge_in_hse06_ev": {"mean": 1.8, "standard_deviation": 0.32, "sites": 3}, "above_valence_edge_by_site_in_hse06_ev": [null, 2.98, 3.34, null, 2.81, null], "notes_on_hse06": ["At 3 of the 6 sites there is no value, as a carrier lay away from the defect, the orbital nearest the gap wasn't the defect's, the changed state wasn't found on it, or a calculation failed. The mean leaves such sites out."]}, {"from_charge": "−1", "to_charge": "0", "above_valence_edge_in_hse06_ev": {"mean": 0.04, "sites": 1}, "below_conduction_edge_in_hse06_ev": {"mean": 4.85, "sites": 1}, "above_valence_edge_by_site_in_hse06_ev": [null, null, null, null, 0.04, null], "notes_on_hse06": ["At 5 of the 6 sites there is no value, as a carrier lay away from the defect, the orbital nearest the gap wasn't the defect's, the changed state wasn't found on it, or a calculation failed. The mean leaves such sites out."]}, {"from_charge": "−3", "to_charge": "−2", "above_valence_edge_in_hse06_ev": {"mean": 2.08, "standard_deviation": 0.41, "sites": 3}, "below_conduction_edge_in_hse06_ev": {"mean": 2.86, "standard_deviation": 0.32, "sites": 3}, "above_valence_edge_by_site_in_hse06_ev": [null, null, null, 2.51, 2.04, 1.69], "notes_on_hse06": ["At 3 of the 6 sites there is no value, as a carrier lay away from the defect, the orbital nearest the gap wasn't the defect's, the changed state wasn't found on it, or a calculation failed. The mean leaves such sites out."]}], "states_in_hse06": [{"charge": "0", "sites_by_where_its_carriers_lie": {"some trapped elsewhere in the film": 3, "on or beside the defect": 3}, "sites_where_it_is_the_lowest_of_the_charges_tried_somewhere_in_the_gap": 6, "sites_by_unpaired_electrons": {"1": 6}, "sites_by_element_with_most_spin": {"O": 6}, "the_guests_spin_and_bonds_are_of": "the 3 of these sites with no carrier elsewhere", "spin_on_the_added_Si_where_the_state_has_unpaired_electrons": {"mean": -0.01, "standard_deviation": 0.01, "sites": 3}, "bonds_of_the_added_Si": {"O": {"mean_number": 5.0, "mean_length_angstrom": 1.73}}, "formation_energy_in_r2scan_ev": {"mean": 3.32, "standard_deviation": 0.52, "sites": 6}}, {"charge": "−1", "sites_where_it_is_the_lowest_of_the_charges_tried_somewhere_in_the_gap": 6, "sites_by_unpaired_electrons": {"0": 6}, "bonds_of_the_added_Si": {"O": {"mean_number": 4.3, "mean_length_angstrom": 1.68}}, "formation_energy_in_r2scan_ev": {"mean": 3.84, "standard_deviation": 0.46, "sites": 6}}, {"charge": "−2", "sites_by_where_its_carriers_lie": {"some trapped elsewhere in the film": 6}, "sites_where_it_is_the_lowest_of_the_charges_tried_somewhere_in_the_gap": 3, "sites_by_unpaired_electrons": {"1": 6}, "sites_by_element_with_most_spin": {"Ta": 6}, "spin_on_the_added_Si_where_the_state_has_unpaired_electrons": {"mean": 0.0, "standard_deviation": 0.0, "sites": 6}, "bonds_of_the_added_Si": {"O": {"mean_number": 4.5, "mean_length_angstrom": 1.69}}, "formation_energy_in_r2scan_ev": {"mean": 7.65, "standard_deviation": 0.43, "sites": 6}}, {"charge": "−3", "sites_by_where_its_carriers_lie": {"some trapped elsewhere in the film": 3, "on or beside the defect": 3}, "sites_where_it_is_the_lowest_of_the_charges_tried_somewhere_in_the_gap": 4, "sites_by_unpaired_electrons": {"0": 6}, "the_guests_spin_and_bonds_are_of": "the 3 of these sites with no carrier elsewhere", "bonds_of_the_added_Si": {"O": {"mean_number": 3.0, "mean_length_angstrom": 1.69}, "Ta": {"mean_number": 0.7, "mean_length_angstrom": 2.79}}, "formation_energy_in_r2scan_ev": {"mean": 11.65, "standard_deviation": 0.65, "sites": 6}}], "film": {"cells": 6, "atoms_in_a_cell": {"O": 75, "Ta": 30}, "atoms_of_all_its_cells_by_number_of_bonds_in_r2scan": {"O": {"2": 305, "3": 144, "4": 1}, "Ta": {"4": 2, "5": 50, "6": 109, "7": 18, "8": 1}}, "density_in_r2scan_rvv10_g_per_cm3": 7.66, "static_dielectric_constant_in_r2scan": 22.49, "electronic_dielectric_constant_in_r2scan": 4.44, "gap_in_hse06_ev": 4.88, "gap_in_r2scan_ev": 3.78, "cells_found_to_trap_one_hole_stably_with_nothing_added_in_hse06": "6 of 6", "level_of_that_hole_above_valence_edge_in_hse06_ev": {"mean": 1.01, "standard_deviation": 0.08, "sites": 6}, "cells_found_to_trap_one_electron_stably_with_nothing_added_in_hse06": "6 of 6", "level_of_that_electron_above_valence_edge_in_hse06_ev": {"mean": 4.6, "standard_deviation": 0.14, "sites": 6}}, "run_times": ["a batch of r²SCAN relaxations in our DFT code, 116 runs (105 atoms): 13 to 804 s each on 16 vCPUs (AMD EPYC, Intel Xeon).", "a batch of HSE06 relaxations in our DFT code, 43 runs (105 atoms): 40 to 1,301 s each on 16 vCPUs (AMD EPYC).", "a batch of HSE06 single points in our DFT code, 5 runs (105 atoms): 32 to 157 s each on 16 vCPUs (AMD EPYC)."]}